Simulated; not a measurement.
{"formula": "SrZn2Cl6", "space_group": "C2/c", "property": "relaxed structure and formation energy", "method": {"name": "r²SCAN+rVV10", "program": "dft"}, "notes": ["A learned potential took the relaxation's first steps, and DFT finished it. No distortion of lower symmetry was looked for, except any that an order of spins or orbitals brings, so the crystal may be unstable against one.", "The hull is built from a list of measured and predicted phases of these elements, in the same method. Most of those were relaxed by a learned potential and then loosely by DFT, which in a few left the potential's cell as it was.", "A label such as Cl1 counts that element's sites, in the structure's order.", "The formation energy is relative to fcc Sr (ferromagnetic in r²SCAN+rVV10, unlike the real metal; the moments lower that metal by about 8 meV per Sr atom), hcp Zn and Cl₂ molecules.", "Our list of phases has no other structure of this formula, so none was compared.", "The gap of a halide in r²SCAN+rVV10 is typically 25 to 35% too narrow, by our tests."], "caution": "Some of these results are doubtful; see the notes after them.", "values": {"formation_energy_eV_per_atom": -1.883, "energy_above_hull_meV_per_atom": 49, "cohesive_energy_eV_per_atom": 3.35, "band_gap_eV": 4.69, "gap_is_direct": false, "least_direct_gap_eV": 4.78, "density_g_per_cm3": 3.1, "volume_Å3_per_atom": 25.65, "magnetic_order": "none", "dimensions_of_bonding": 3, "is_polar": false, "nearest_neighbours_Å": {"Zn–Cl": 2.21, "Sr–Cl": 2.87}, "neighbours": {"Sr": "8 Cl at 2.87 to 3.31 Å [SrCl₈ square antiprism]", "Zn": "4 Cl (1 at 2.21, 1 at 2.25 and 2 at 2.33 Å) [ZnCl₄ tetrahedron, angles 101 to 121°]", "Cl1": "1 Zn at 2.25 Å and 2 Sr at 2.93 and 3.05 Å", "Cl2": "1 Zn at 2.21 Å and 1 Sr at 2.87 Å", "Cl3": "2 Zn at 2.33 Å (107° apart) and 1 Sr at 3.31 Å"}, "shortest_distances_of_other_pairs_Å": {"Zn–Zn": 3.74, "Sr–Zn": 3.97}, "lowest_mixture_of_other_formulas": [{"formula": "SrZnCl4", "space_group": "I4_1/a", "share_of_atoms": 0.667, "formation_energy_eV_per_atom": -2.187, "structure_is_from": "the Materials Project"}, {"formula": "ZnCl2", "space_group": "P4_2/nmc", "share_of_atoms": 0.333, "formation_energy_eV_per_atom": -1.424, "structure_is_from": "the Materials Project"}], "energy_above_that_mixture_meV_per_atom": 49}, "structure": {"cell": {"a": 13.235, "b": 10.914, "c": 6.802, "beta": 109.98}, "sites": [["Sr", "4e", 0, 0.1617, 0.25], ["Zn", "8f", 0.1968, 0.4293, 0.2148], ["Cl", "8f", 0.1232, 0.0533, 0.6544], ["Cl", "8f", 0.1208, 0.2715, 0.0167], ["Cl", "8f", 0.1398, 0.4001, 0.4998]], "relaxed_in": "r²SCAN+rVV10", "before_relaxation": {"source": "a calculated one from the Alexandria database", "space_group": "C2/c", "cell": {"a": 13.228, "b": 12.334, "c": 6.924, "beta": 104.16}, "sites": [["Sr", "4e", 0, 0.1266, 0.25], ["Zn", "8f", 0.1982, 0.4254, 0.2652], ["Cl", "8f", 0.1201, 0.0677, 0.6515], ["Cl", "8f", 0.1356, 0.2697, 0.1107], ["Cl", "8f", 0.1428, 0.4288, 0.558]]}}, "notes_on_the_results": {"notes": ["The crystal's relaxation moved far from the starting structure.", "Through its 8 Cl, Sr shares edges with 2 Sr and 2 Zn, and corners with 6 Zn. Through its 4 Cl, Zn shares an edge with 1 Sr, and corners with 3 Sr and 2 Zn (Zn–Cl–Zn 107°).", "No moments survive from a start with parallel spins.", "The band gap is indirect, from the zone-boundary point k = (1, 0, 0) to Γ. The least direct gap lies at Γ. Here k is in the reciprocal axes of the conventional cell."], "on_the_method": {"known_error": "On compounds with a large volume per atom in our tests, it missed measured formation enthalpies by 0.06 eV per atom and volumes by 1.7% on average. Its competing phases and elements may have used any of our builds. Put on one zero, their energies agreed within 0.13 meV per atom in nine of ten, but about one magnetic run in fifty ended in another state."}}, "run_times": {"relaxation_and_ground_state": ["The learned potential PET-MAD, first guess at the structure, which DFT may not use (18 atoms): 13 s on 4 vCPUs (AMD EPYC).", "r²SCAN+rVV10 single point, 2 runs (18 atoms): 5 s (24 k-points, spin-polarised) and 25 s (96 k-points) on 16 vCPUs (Intel Xeon).", "r²SCAN+rVV10 relaxation, 2 runs (18 atoms): 10 s (30 k-points, 2 steps) and 15 s (24 k-points, 8 steps) on 16 vCPUs (Intel Xeon).", "r²SCAN+rVV10 single point with band energies, 2 runs (18 atoms, 30 k-points): 10 s (bands at 10 k-points) and 12 s (bands at 67 k-points) on 16 vCPUs (Intel Xeon).", "Together these used 21 vCPU-minutes."]}}